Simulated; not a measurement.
{"formula": "HfTi7N8", "space_group": "Fm-3m", "property": "orbital make-up of the electronic states", "method": {"name": "r²SCAN, with Löwdin's projections of the states", "program": "our DFT code", "known_error": "In our tests on 61 crystals, our DFT code and VASP agreed within 0.05 eV on a centre and 1 point on a share nine times in ten, but another choice of orbitals often changes a share by 10 to 60% of itself, and typically moves a centre by 0.1 eV, or by 0.3 for an early metal's d and 0.7 for a metal's p."}, "notes": ["Our DFT code projects the states on free atoms' orbitals, made orthogonal by Löwdin's method, and our own script averages over energy, so counts and shares are approximate.", "A shell's centre is the mean energy of the middle 80% of its filled states, over all its element's atoms, and its marks are the means around their 10% and 90% points. Its count includes its share of the bonds, so a formally empty shell has one too.", "What a shell has below the lowest energy that is counted, as in the 2s bands of N, O and F, is left out, so its count can be short.", "Energies are from the Fermi level, and states are counted down to −12 eV. A shell may have gaps between its marks, so its centre is a mean and needn't be a level. Weight in a distant band can pull a mark far out, and the centre too.", "Densities of states are of both spins, and are converged to about 5%, except beside narrow peaks and in dips. Those at the Fermi level are averaged over about 0.1 eV, so beside a steep edge they take in its tail.", "The rest of the states lies in shells that aren't named, such as most elements' outer s, or in no orbital, as between the atoms. Most metals' empty p shells aren't projected on, so their neighbours' counts and shares take in part of that weight.", "These states are calculated without spin–orbit coupling, which would split Hf 5d."], "structure": {"cell": {"a": 8.554}, "sites": [["Hf", "4a", 0, 0, 0], ["Ti", "4b", 0.5, 0.5, 0.5], ["Ti", "24d", 0, 0.25, 0.25], ["N", "8c", 0.25, 0.25, 0.25], ["N", "24e", 0.254, 0, 0]], "relaxed_in": "r²SCAN", "starting_structure": "an ordered model of a disordered alloy, made by putting other elements into a structure from the Materials Project or the Crystallography Open Database and relaxing it with the learned potential PET-OMat"}, "values": {"filled_shells": {"Hf 5d": {"electrons_per_atom": 2.3, "centre_eV": -5.23, "lower_mark_eV": -7.5, "upper_mark_eV": -1.0}, "Ti 3d": {"electrons_per_atom": 2.5, "centre_eV": -3.98, "lower_mark_eV": -6.8, "upper_mark_eV": -0.4}, "N 2p": {"electrons_per_atom": 4.2, "centre_eV": -5.56, "lower_mark_eV": -7.2, "upper_mark_eV": -3.7}}, "states_at_the_fermi_level_per_eV_per_atom": 0.43, "mean_states_per_eV_per_atom_in_ranges_from_the_fermi_level": {"−1.5 to 0 eV": 0.27, "−0.3 to 0 eV": 0.39, "0 to 0.3 eV": 0.45, "0 to 1.5 eV": 0.67}, "shares_at_the_fermi_level_percent": {"Ti 3d": 81, "N 2p": 12, "Hf 5d": 4, "the rest": 2}, "states_at_the_fermi_level_per_eV_per_atom_of_its_element": {"Hf 5d": 0.28, "Ti 3d": 0.8, "N 2p": 0.11}}, "ground_state": {"method": "r²SCAN", "program": "our DFT code", "energy_above_hull_meV_per_atom": 19, "magnetic_order": "none"}, "notes_on_the_results": {"notes": ["Within 1.5 eV of the Fermi level the density of states, per eV and atom and averaged over about 0.1 eV, is highest (1.14) at the upper end of that range. Within 1.5 eV of the Fermi level it is lowest (0.14) at the lower end of that range."]}, "run_times": {"this_property": ["Our DFT code, r²SCAN single point with density of states (16 atoms, 7×7×7 k-mesh, 13×13×13 k-mesh for the density of states): 10 s on 16 vCPUs (AMD EPYC)."]}}